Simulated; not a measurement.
{"formula": "Cr3Rh3S8", "space_group": "P-1", "property": "band gap", "method": {"name": "HSE06, without phonons or spin–orbit coupling", "program": "dft", "known_error": "In our tests HSE06 left no gap in two magnets that are measured to have one of about 1 eV or more."}, "notes": ["The calculation keeps the crystal's symmetry, so it could miss a gap that needs orbitals or charges to order, or atoms to pair.", "The remaining notes are on the crystal's structure and ground state.", "Without a U, r²SCAN can turn an insulating sulfide or selenide with moments into a metal, as r²SCAN did GaV₄S₈ in our tests, though most such metals had no gap in HSE06 either.", "r²SCAN can give a metal moments that are too large, or that the real one lacks, and can choose the wrong order."], "values": {"band_gap_eV": 0.0}, "structure": {"cell": {"a": 6.064, "b": 6.431, "c": 6.871, "alpha": 105.16, "beta": 90.22, "gamma": 116.13}, "sites": [["Cr", "1a", 0, 0, 0], ["Cr", "2i", 0.2819, 0.5247, 0.6315], ["Rh", "1b", 0, 0, 0.5], ["Rh", "2i", 0.2813, 0.5281, 0.1377], ["S", "2i", 0.0249, 0.7328, 0.1818], ["S", "2i", 0.0244, 0.7349, 0.6852], ["S", "2i", 0.446, 0.244, 0.5574], ["S", "2i", 0.4525, 0.2519, 0.061]], "relaxed_in": "r²SCAN", "starting_structure": "a calculated one from the Materials Project"}, "ground_state": {"method": "r²SCAN", "program": "dft", "energy_above_hull_meV_per_atom": 58, "band_gap_eV": 0.0, "magnetic_order": "antiferromagnetic"}, "run_times": {"this_property": ["HSE06 single point with band energies, 2 runs (28 atoms, 40 k-points, bands at 9 k-points, spin-polarised): 2.0 to 3.2 min each on 32 vCPUs (AMD EPYC).", "PBEsol+U single point, 6 runs (28 atoms, 8 k-points, spin-polarised): 12 to 43 s each on 4 vCPUs, summing to 2.1 min.", "PBEsol+U search for the lowest filling of the orbitals (28 atoms, 8 k-points, spin-polarised, light settings): 3.7 min on 4 vCPUs (Intel Xeon 6975P-C).", "Together these used 3.2 vCPU-hours."]}}